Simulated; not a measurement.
{"formula": "Pt2AuBi4", "space_group": "Fd-3m", "property": "plasma frequency and Fermi velocity", "method": {"name": "r²SCAN+rVV10", "program": "The DFT code and BoltzTraP2 26.3.1", "known_error": "In our tests on 28 metals, its plasma frequencies missed the measured ones by 13% in the median and were mostly too high, most of all in the magnets Fe and FeSn, at 1.7 and 2.6 times the measured."}, "notes": ["BoltzTraP2 interpolated the bands from 145 irreducible k-points. The sums over the Fermi surface are at 300 K, without spin–orbit coupling. The plasma frequency is Drude's, unscreened. All electrons are taken to have one mean free path λ, which isn't calculated. Correlations that make electrons heavier are left out."], "values": {"plasma_frequency_eV": 3.49, "rms_fermi_velocity_1e5_m_per_s": 5.79, "resistivity_times_mean_free_path_1e-16_ohm_m2": 25.4}, "structure": {"origin_choice": 2, "cell": {"a": 11.581}, "sites": [["Pt", "16c", 0, 0, 0], ["Au", "8b", 0.375, 0.375, 0.375], ["Bi", "32e", 0.2375, 0.2375, 0.2375]], "relaxed_in": "r²SCAN+rVV10", "starting_structure": "a calculated one from the Alexandria database"}, "ground_state": {"method": "r²SCAN+rVV10", "program": "dft", "energy_above_hull_meV_per_atom": 102, "magnetic_order": "none"}, "notes_on_the_results": {"notes": ["On their own k-mesh, these sums have 0.39 states per eV and atom at the Fermi level."]}, "run_times": {"this_property": ["r²SCAN+rVV10 single point with band energies (14 atoms, 5×5×5 k-mesh, bands at 16 k-points): 43 s on 4 vCPUs (Intel Xeon).", "r²SCAN+rVV10 single point with band energies, 6 runs (14 atoms, 5×5×5 k-mesh): from 12 s (bands at 29 k-points) to 67 s (bands at 320 k-points) on 16 vCPUs, summing to 3.8 min.", "BoltzTraP2, band interpolation and Boltzmann transport, 4 runs (14 atoms): from 7 s (6 bands, 29 irreducible k-points) to 8 s (6 bands, 145 irreducible k-points) on 4 vCPUs (AMD EPYC), summing to 30 s.", "Together these used 65 vCPU-minutes."]}}